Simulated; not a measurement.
{"formula": "Hf2Be17", "space_group": "P6_3/mmc", "property": "optical response and colour of a metal", "method": {"name": "r²SCAN", "program": "dft", "known_error": "In our tests on 21 metals, its reflectance near 633 nm missed the measured one by 4 percentage points in the median, but by 19 to 28 in copper, TiN and AuAl₂, and in an earlier test by 38 in VN."}, "notes": ["The spectrum is that of independent particles, without local fields or spin–orbit coupling. The free electrons' damping isn't calculated, but taken as 0.1 eV. The transitions between bands are smeared by 0.1 eV, and their lifetimes, which would smooth peaks and dips, are left out.", "A reflectance is a flat surface's at normal incidence, and the colour is that of its mirror reflection in daylight. They and ε are means over polarisations. The film is free-standing and has that mean ε, and the sunlight is AM1.5G. The sphere is far smaller than the wavelength, and a value for a range is a mean over photon energy. The dip is the lowest clear local minimum from 390 to 750 nm, and its place is only rough.", "The lowest plasmon is taken as the first energy at which ε₁ rises through zero with an ε₂ under 2, or under 5 if that zero is sharp. The strongest peak of energy loss can lie far higher. Over 8 eV ε₁ often grazes zero, so the plasmon can be many eV wide, and another zero could have counted. Its energy hasn't been tested against measurement."], "structure": {"cell": {"a": 7.461, "c": 7.278}, "sites": [["Hf", "2b", 0, 0, 0.25], ["Hf", "2c", "1/3", "2/3", 0.25], ["Be", "4f", "1/3", "2/3", 0.6057], ["Be", "6g", 0.5, 0, 0], ["Be", "12j", 0.3775, 0.0459, 0.25], ["Be", "12k", 0.165, 0.33, 0.0127]], "relaxed_in": "r²SCAN", "starting_structure": "a calculated one from the Materials Project"}, "values": {"unscreened_plasma_energy_of_free_electrons_eV": 4.21, "least_unscreened_plasma_energy_over_polarisations_eV": 3.94, "polarisation_of_plasmon_and_onset": "along c", "lowest_plasmon_eV": 18.89, "interband_onset_eV": null, "reflectance_percent": {"450 nm": 53, "550 nm": 49, "633 nm": 52, "650 nm": 52}, "permittivity_at_633_nm": {"ε1": 1.9, "ε2": 20}, "dip_in_reflectance": {"wavelength_nm": 550, "reflectance_percent": 49}, "interband_ε2": {"0.5 eV": 39, "0.75 eV": 35, "1 eV": 31, "1.25 eV": 25, "1.5 eV": 23, "2 eV": 19, "3 eV": 14, "5 eV": 12}, "colour_CIELAB": {"L*": 76, "a*": 2, "b*": -2, "C*": 3}, "sunlight_absorbed_by_an_opaque_piece_percent": 44, "daylight_through_a_10_nm_film_percent": 24, "width_of_hyperbolic_range_eV": 0.0, "absorption_of_a_small_sphere_in_water_um2_per_um3": {"400 to 700 nm": 14, "700 to 1350 nm": 5.5}, "mean_interband_ε2_from_800_to_2500_nm": 30}, "ground_state": {"method": "r²SCAN", "program": "dft", "energy_above_hull_meV_per_atom": 0, "magnetic_order": "none"}, "notes_on_the_results": {"notes": ["The free electrons' plasma energy is 4.21 eV (3.9 across c and 4.7 along c). The plasmon is given for light polarised along c, where the crystal conducts best. That polarisation's ε₁ first rises through zero at 1.20 eV, but with an ε₂ of 28 that is too damped to count as a plasmon. The lowest zero that is sharp, or has little loss, is the plasmon at 18.89 eV.", "For light polarised along c, the ε₂ of the transitions between bands is already over 1 at 0.3 eV, the lowest energy that is looked at, so no onset is given. A clear window, in which it stays under 1 just above the plasmon, is looked for only where the plasmon lies under 5 eV.", "At 633 nm, depending on the polarisation, it reflects 53% across c and 50% along c, a contrast of 3 points.", "The absorption of a small sphere of it in water has no strong, clear peak between 0.5 and 5 eV, but rises to 41 μm² per μm³ by 5 eV. The sphere's plasmon needs ε₁ near −3.5 and a small ε₂.", "From 2.99 eV to 3.44 eV, ε₁ is negative for one polarisation and positive for another, and that is the widest of several such stretches. But to count as hyperbolic it has to be larger in size than ε₂ in both, and no such range is 0.05 eV wide. Within that stretch it comes nearest at 3.09 eV, where ε is 1.5 + 14i across c and −1.5 + 14i along c."]}, "run_times": {"this_property": ["r²SCAN single point with independent-particle optics (38 atoms, 6×6×6 k-mesh, 229 bands, k·p interpolation between the k-points): 43 s on 16 vCPUs (AMD EPYC)."]}}